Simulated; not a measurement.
{"formula": "La2O3", "space_group": "P-3m1", "property": "relaxed structure and ground state", "method": {"name": "BLYP", "program": "dft", "in_general": "The crystal is relaxed with density functional theory in a plane-wave PAW code, using BLYP, a GGA functional, with spin. DFT starts from a learned potential's guess (PET-MAD or PET-OMat) where that lies near the starting structure, and from the starting structure too where the guess goes far. A few collinear magnetic orders are tried wherever a moment survives, and the relaxation keeps the starting symmetry unless such an order lowers it. All this is at 0 K, for perfectly ordered crystals, without zero-point energy, spin–orbit coupling, a Hubbard U or long-range dispersion forces."}, "structure": {"cell": {"a": 3.976, "c": 6.332}, "sites": [["La", "2d", "1/3", "2/3", 0.2489], ["O", "1a", 0, 0, 0], ["O", "2d", "1/3", "2/3", 0.6448]], "relaxed_in": "BLYP", "starting_structure": "a calculated one from the Materials Project", "before_relaxation": {"space_group": "P-3m1", "cell": {"a": 3.931, "c": 6.112}, "sites": [["La", "2d", "1/3", "2/3", 0.2462], ["O", "1a", 0, 0, 0], ["O", "2d", "1/3", "2/3", 0.6459]]}}, "values": {"volume_Å3_per_atom": 17.33, "density_g_per_cm3": 6.24, "formation_energy_eV_per_atom": -3.548, "band_gap_eV": 3.86, "least_direct_gap_eV": 4.04, "magnetic_order": "none"}, "notes_on_the_results": {"notes": ["Relaxed La₂O₃: space group P-3m1, 5 atoms in the primitive cell, 17.33 Å³ per atom, 6.24 g/cm³", "Neighbours: La has 7 O (3 at 2.39, 1 at 2.51 and 3 at 2.78 Å). O1 has 6 La at 2.78 Å. O2 has 4 La (3 at 2.39 and 1 at 2.51 Å). The shortest La–La distance is 3.90 Å.", "Formation energy: −3.548 eV per atom, from double hcp La (space group P6_3/mmc) and O₂ molecules.", "Magnetism: no moments survive from a start with parallel spins.", "Band gap (BLYP): 3.86 eV, indirect, from L to M. The least direct gap is 4.04 eV, at K."]}, "run_times": {"this_calculation": ["BLYP single point, 2 runs (5 atoms): 4 s (144 k-points, spin-polarised) and 4 s (450 k-points) on 4 vCPUs (AMD EPYC).", "BLYP relaxation (5 atoms, 144 k-points, 7 steps): 5 s on 4 vCPUs (AMD EPYC).", "BLYP single point with band energies, 3 runs (5 atoms, 144 k-points): from 4 s (bands at 101 k-points) to 4 s (bands at 33 k-points) on 4 vCPUs (AMD EPYC), summing to 12 s.", "Together these used 1.7 vCPU-minutes."]}}